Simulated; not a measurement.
{"formula": "CsBrF4", "space_group": "C2/c", "property": "band gap", "method": {"name": "HSE06, without phonons or spin–orbit coupling, but for the values that name the coupling", "program": "dft"}, "notes": ["HSE06's band edges were sought on its k-mesh, at points where the ground state's bands lie at or near their edges, and where its own levels pointed to a narrower gap. So a place that symmetry doesn't fix is usually taken from those bands, and is only rough.", "Coordinates of k are in the reciprocal axes of the conventional cell."], "caution": "The crystal's structure or ground state is in some doubt; see the notes after the results.", "values": {"band_gap_eV": 5.38, "gap_type": "indirect", "valence_top_at": "near k = (1, 0.33, 0)", "conduction_bottom_at": "zone-boundary point k = (1, 0, 0)", "least_direct_gap_eV": 5.42, "least_direct_gap_at": "zone-boundary point k = (1, 0, 0)", "band_gap_with_spin_orbit_eV": 5.34}, "structure": {"cell": {"a": 11.12, "b": 5.178, "c": 9.104, "beta": 102.84}, "sites": [["Cs", "4e", 0, 0.2263, 0.25], ["Br", "4c", 0.25, 0.25, 0], ["F", "8f", 0.0739, 0.2728, 0.9357], ["F", "8f", 0.231, 0.0251, 0.6326]], "relaxed_in": "r²SCAN", "starting_structure": "a calculated one from the Alexandria database"}, "ground_state": {"method": "r²SCAN", "program": "dft", "energy_above_hull_meV_per_atom": 7, "band_gap_eV": 4.05, "magnetic_order": "none"}, "notes_on_the_results": {"notes": ["The gap with spin–orbit coupling is HSE06's, less the 0.04 eV that the coupling takes from the gap in r²SCAN on this structure.", "The remaining notes are on the crystal's structure and ground state.", "The crystal lies 7 meV per atom above another structure of this formula, one from the Materials Project in space group Immm."], "on_the_method": {"known_error": "In our tests on ten ionic halides to which it gave 4 to 6 eV, HSE06 was 1.1 to 2.6 eV narrower than the measured band gap."}}, "run_times": {"this_property": ["HSE06 single point with band energies (12 atoms, 24 k-points, bands at 7 k-points): 14 s on 16 vCPUs (Intel Xeon).", "r²SCAN+SOC single point with band energies (12 atoms, 36 k-points, with a search for the band edges over many further k-points): 14 s on 16 vCPUs (Intel Xeon).", "Together these used 7.5 vCPU-minutes.", "Of these, the runs added for a study of the band edges with spin–orbit coupling (methods run: r²SCAN+SOC) used 3.7 vCPU-minutes.", "A calculation may also rest on runs that weren't added for it."]}}